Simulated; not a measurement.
{"formula": "FeNi4Rh4", "space_group": "I4/mmm", "property": "relaxed structure and formation energy", "method": {"name": "r²SCAN", "program": "dft", "known_error": "On magnetic metals in our tests, it missed measured formation enthalpies by 0.08 eV per atom and volumes by 2% on average. Its competing phases and elements may have used any of our builds. Put on one zero, their energies agreed within 0.13 meV per atom in nine of ten, but about one magnetic run in fifty ended in another state."}, "notes": ["A learned potential took the relaxation's first steps, and DFT finished it. No distortion of lower symmetry was looked for, except any that an order of spins or orbitals brings, so the crystal may be unstable against one.", "The hull is built from a list of measured and predicted phases of these elements, in the same method. Most of those were relaxed by a learned potential and then loosely by DFT, which in a few left the potential's cell as it was.", "In our tests the cohesive energies of 22 transition metals missed by 0.4 eV per atom on average, and a compound carries its elements' errors in proportion.", "The states at the Fermi level are averaged over about 0.1 eV.", "The formation energy is relative to ferromagnetic bcc Fe, ferromagnetic fcc Ni and fcc Rh.", "Our list of phases has no other structure of this formula, so none was compared.", "r²SCAN puts the magnetic metals Cr, Fe and Co too low in energy beside many of their compounds, so one that has been made can seem unstable, most of all where that element is among its competing phases. In our tests, the formation energies of CoSb, Co₂P, Zr₂Co, HfCo₂, FeGe, FeSi and Cr₃Si lay about 0.1 to 0.2 eV per atom above measured ones, but those of Pt's alloys with Cr or Fe (CrPt₃, FePt, FePt₃ and Fe₃Pt) lay about as far below.", "The calculation leaves out spin–orbit coupling, which is strong on Rh, and can change or remove the moments, and with them the order and any gap.", "r²SCAN can give a metal moments that are too large, or that the real one lacks, and can choose the wrong order."], "structure": {"cell": {"a": 7.858, "c": 3.609}, "sites": [["Fe", "2a", 0, 0, 0], ["Ni", "8i", 0.3405, 0, 0], ["Rh", "8h", 0.3333, 0.3333, 0]], "relaxed_in": "r²SCAN", "before_relaxation": {"source": "a calculated one from the Alexandria database", "space_group": "I4/mmm", "cell": {"a": 7.894, "c": 3.66}, "sites": [["Fe", "2a", 0, 0, 0], ["Ni", "8i", 0.3379, 0, 0], ["Rh", "8h", 0.3344, 0.3344, 0]]}}, "values": {"formation_energy_eV_per_atom": -0.009, "energy_above_hull_meV_per_atom": 51, "cohesive_energy_eV_per_atom": 5.01, "band_gap_eV": 0.0, "states_at_fermi_level_per_eV_per_atom": 1.0, "unenhanced_sommerfeld_coefficient_mJ_per_K2_per_mol_of_atoms": 2.36, "density_g_per_cm3": 10.47, "volume_Å3_per_atom": 12.38, "magnetic_order": "ferromagnetic", "kind_of_order_is_decided_in_this_method": true, "net_moment_μB_per_formula_unit": 9.42, "dimensions_of_bonding": 3, "is_polar": false, "nearest_neighbours_Å": {"Ni–Ni": 2.51, "Fe–Rh": 2.59, "Rh–Rh": 2.59}, "neighbours": {"Fe": "8 Rh at 2.59 Å and 4 Ni at 2.68 Å [cuboctahedron]", "Ni": "5 Ni (1 at 2.51 and 4 at 2.53 Å), 6 Rh (4 at 2.61 and 2 at 2.62 Å) and 1 Fe at 2.68 Å [cuboctahedron]", "Rh": "4 Rh (2 at 2.59 and 2 at 2.62 Å), 2 Fe at 2.59 Å and 6 Ni (4 at 2.61 and 2 at 2.62 Å) [cuboctahedron]"}, "shortest_distances_of_other_pairs_Å": {"Fe–Fe": 3.61}, "lowest_mixture_of_other_formulas": [{"formula": "Fe2Ni5Rh", "space_group": "Pbam", "share_of_atoms": 0.444, "formation_energy_eV_per_atom": -0.136, "structure_is_from": "Alexandria"}, {"formula": "Rh", "share_of_atoms": 0.347}, {"formula": "Ni4Rh", "space_group": "I4/m", "share_of_atoms": 0.208, "formation_energy_eV_per_atom": -0.002, "structure_is_from": "Alexandria"}], "energy_above_that_mixture_meV_per_atom": 51}, "run_times": {"relaxation_and_ground_state": ["The learned potential PET-OMat, first guess at the structure, which DFT may not use (9 atoms): 11 s on 4 vCPUs (AMD EPYC).", "r²SCAN single point, 7 runs: from 9 s (9 atoms, 81 k-points, spin-polarised) to 23 s (18 atoms, 192 k-points, spin-polarised, light settings) on 4 vCPUs (AMD EPYC), summing to 1.8 min.", "r²SCAN single point, 8 runs (spin-polarised): from 10 s (18 atoms, 192 k-points, light settings) to 1.7 min (36 atoms, 300 k-points) on 16 vCPUs, summing to 6.4 min.", "r²SCAN relaxation, 3 runs (spin-polarised, 5 steps): from 11 s (9 atoms, 320 k-points) to 55 s (36 atoms, 80 k-points) on 16 vCPUs (AMD EPYC), summing to 88 s.", "r²SCAN single point with band energies (9 atoms, 1,029 k-points, bands at 229 k-points, spin-polarised): 21 s on 16 vCPUs (AMD EPYC).", "Together these used 2.3 vCPU-hours."]}}